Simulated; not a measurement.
{"material": "amorphous Zr₄₈Al₃₂Hf₂₀ oxide", "nominal_atomic_percent": {"Al": 11.27, "Hf": 7.04, "O": 64.79, "Zr": 16.9}, "how_its_cells_were_made": "The learned potential PET-MAD-S 1.6 cooled 6 melts of about 100 atoms (starting temperature 3300 to 4100 K) at 74 to 91 K/ps, with its pressure corrected to DFT's, to 45% of their starting temperature, and then to 300 K in a few ps. VASP, in r²SCAN+rVV10 without spin, then relaxed each glass's atoms and volume at 0 K. Springs kept the hot anions from pairing. So fast a quench leaves more disorder than a real glass has, and the composition may really crystallise or unmix.", "cell": "Number 2 of 6. One cell's values scatter about the glass's.", "atoms_in_the_cell": {"Al": 10, "Hf": 7, "O": 63, "Zr": 17}, "structure": {"method": "A learned potential's quench, last relaxed in r²SCAN+rVV10 by our DFT code.", "cubic_cell_side_angstrom": 10.579, "positions_angstrom": {"Al": [[3.09, 8.66, 3.37], [9.83, 0.03, 8.53], [2.74, 6.18, 5.57], [9.48, 4.59, 4.94], [1.77, 10.3, 6.6], [1.4, 1.86, 0.53], [9.7, 2.58, 2.72], [1.04, 0.55, 3.63], [9.91, 1.67, 5.74], [8.68, 8.56, 10.55]], "Hf": [[5.45, 9.28, 1.16], [2.03, 2.96, 5.44], [6.97, 5.79, 10.51], [9.91, 5.93, 2.19], [2.67, 6.9, 0.53], [4.38, 2.15, 7.41], [6.65, 10.57, 9.05]], "O": [[8.77, 5.06, 0.79], [6.52, 7.21, 1.22], [9.49, 7.4, 6.76], [2.55, 5.3, 9.75], [8.64, 3.91, 3.53], [1.12, 8.76, 5.99], [2.1, 2.26, 3.49], [2.41, 3.23, 7.4], [6.28, 1.73, 3.61], [9.86, 7.87, 1.12], [0.53, 1.01, 1.84], [0.35, 2.83, 10.07], [9.8, 9.95, 10.2], [4.62, 0.28, 1.93], [7.93, 1.7, 9.33], [5.16, 5.7, 9.61], [3.72, 5.53, 1.57], [4.33, 2.74, 9.28], [2.39, 8.58, 1.73], [0.28, 3.87, 2.33], [8.11, 1.91, 5.65], [4.31, 6.13, 6.46], [8.68, 7.17, 3.31], [2.5, 7.38, 4.36], [8.42, 2.39, 1.52], [1.59, 5.94, 6.92], [9.77, 3.99, 8.15], [6.78, 6.55, 7.5], [3.21, 0.33, 7.5], [0.35, 9.41, 3.27], [10.47, 5.92, 4.34], [1.53, 8.26, 9.94], [8.88, 9.38, 5.18], [6.5, 7.39, 5.22], [7.02, 9.48, 2.8], [4.74, 8.24, 2.85], [5.82, 3.63, 6.81], [1.06, 0.95, 5.56], [7.6, 4.38, 9.05], [3.87, 2.07, 5.43], [2.58, 3.08, 0.9], [4.87, 10.53, 9.97], [3.03, 8.15, 7.87], [6.27, 4.05, 0.81], [8.19, 7.16, 9.57], [1.27, 6.07, 1.77], [8.22, 4.79, 6.18], [4.22, 8.11, 10.28], [0.07, 6.21, 8.94], [5.85, 8.91, 8.02], [0.01, 3.34, 5.51], [6.16, 1.27, 7.57], [2.75, 10.36, 3.86], [9.81, 1.26, 3.93], [8.33, 9.74, 8.1], [6.45, 10.05, 5.58], [9.74, 1.41, 7.47], [4.49, 3.26, 2.55], [6.27, 5.22, 3.79], [1.94, 0.31, 10.49], [7.22, 9.53, 0.14], [0.85, 9.93, 8.1], [2.65, 4.66, 4.6]], "Zr": [[6.68, 7.46, 3.25], [3.08, 9.78, 9.3], [7.67, 2.71, 7.41], [0.98, 7.71, 7.9], [2.31, 4.33, 2.55], [8.92, 3.2, 10.29], [4.16, 1.44, 3.42], [6.15, 5.4, 5.84], [1.17, 4.43, 8.53], [6.66, 3.49, 2.72], [0.65, 9.48, 1.11], [7.46, 8.6, 6.59], [10.33, 8.03, 4.69], [4.28, 4.02, 0.15], [7.59, 0.22, 4.25], [4.82, 7.18, 8.24], [8.83, 5.85, 8.0]]}}, "density": {"method": "The volume that VASP's r²SCAN+rVV10 gave after the learned potential's quench.", "known_error": "It was 4% from the measured density (root mean square) in 45 oxide glasses and dense films.", "g_per_cm3": 5.72}, "thermal_conductivity": {"method": "Calculated by the harmonic theory of Allen and Feldman, in r²SCAN+rVV10 without spin, by our plane-wave PAW DFT code. That relaxed the cell's atoms again at its volume, to 0.003 eV/Å, and found its force constants by perturbation theory, at 500 eV and Γ. They were interpolated to 4×4×4 wavevectors, with the long-ranged forces of the Born charges. A mode's diffusivity sums its couplings to the others by the heat flux, and we gave that sum's delta function a Gaussian's standard deviation of 1.3 meV, which is four spacings of the lower half of the modes. The modes have Bose–Einstein statistics, and the structure is frozen at every temperature. Anharmonicity, the long free paths of sound waves, any electrons' heat and a film's interfaces are left out.", "known_error": "It usually reads low, and it failed its check on films. For about 55 bulk oxide glasses at room temperature, it gave a median 0.8 of the measured value, and 0.65 to 1.1 for eight in ten. About a quarter of those were measured as diffusivities, which we multiplied by our own heat capacities. For 19 oxide and nitride films the median was 0.8 too, but that range was 0.5 to 1.6, and it predicted the changes between one laboratory's films no better than assuming none. In–Zn and In–Ga–Zn oxides read 0.45 to 0.75, and no oxide of Hf or Zr could be checked. Other temperatures are nearly unchecked, and the cold values can be much lower still, as Si₃N₄'s was at 100 K.", "at_300_k_w_per_m_k": 0.969, "along_x_y_and_z_at_300_k_w_per_m_k": [0.927, 0.949, 1.03], "by_temperature_w_per_m_k": {"100 K": 0.431, "150 K": 0.63, "200 K": 0.78, "250 K": 0.889, "300 K": 0.969, "400 K": 1.07, "500 K": 1.13, "600 K": 1.16}}, "dielectric_response": {"method": "Perturbation theory in r²SCAN+rVV10 by our DFT code, on a shifted 2×2×2 mesh, with the ions' part from the harmonic modes at Γ. One soft mode can dominate that part in a cell.", "known_error": "These weren't themselves checked against measurements. In 356 oxide cells both constants were a median 2% above those of a method in VASP, whose static constant erred by about 25% against measured oxides. That one was 1.6 to 1.8 times too high for five of nine films with much La or Zr, and only 0.4 to 0.6 of the four highest measured constants, those of Nb₂O₅, SrTa₂O₆, LaLuO₃ and a bismuth borate.", "electronic_dielectric_constant": 4.1, "static_dielectric_constant": 20.3, "mean_born_charges_e": {"Al": 3.02, "Hf": 5.11, "O": -2.39, "Zr": 4.98}}, "run_times": ["r²SCAN+rVV10 relaxation, perturbation theory with a field and Allen–Feldman sums in our DFT code (97 atoms): 546 s on 16 vCPUs (AMD EPYC)."]}